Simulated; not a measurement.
{"molecule": "SiMe2(OSiH3)", "what": "The cross section and rate for the ionisation of dimethyl(siloxo)silicon by electrons, with its polarisability, in the gas", "formula": "C2H9OSi2", "ligands": {"Me": "methyl", "OSiH3": "siloxo"}, "about": "Each species is calculated as one molecule in vacuum, in its lowest form found. Molecules are chosen to fill series, and some have never been made.", "series": ["The ions of MMe2(OSiH3), in the gas", "The ions of Si(OSiH3)X2, in the gas", "The ions of SiMe2X, in the gas", "The ions of SiMeₙ(OSiH3), in the gas"], "method": {"structure": "The lowest form found of the neutral, a doublet, from starts that the learned potential OrbMol-v2 proposed. It was relaxed in ωB97X-D3(BJ), in PySCF.", "cross_section": "The binary-encounter-Bethe (BEB) model of Kim and Rudd (Phys. Rev. A 50, 3954), a formula with no fitted constant, on the binding and kinetic energies of Hartree–Fock orbitals from PySCF 2.15.1. Those are in def2-TZVP. The level with the largest share (96%) of the orbital that ωB97X-D3(BJ)'s ion lacks is moved to ωB97M-V's vertical ionisation energy, as is any that lies above that, and the others keep Hartree–Fock's energies, which are often too deep. The rates depend strongly on those levels, so they're rougher than the peak. It's the total over all the ions that a collision gives, but leaves out excitation followed by autoionisation. Orbitals of like energies are listed together. Atoms beyond Ne have that basis uncontracted, and SBKJC core potentials, after Huo and Kim (Chem. Phys. Lett. 319, 576). Ionisation from those cores is left out.", "on_G₀W₀'s_levels": "The same sum, on ωB97X-D3(BJ)'s orbitals in that basis, with their binding energies from PySCF's G₀W₀ (density-fitted, by analytic continuation), and with no level moved. Each estimates a band of the photoelectron spectrum, without spin–orbit coupling, though beyond about 20 eV a real band often breaks up into satellites. Levels that DFT puts deeper than 40 eV only keep DFT's energies, and are marked so. A level's make-up is Löwdin's, in the free atoms' orbitals. Each spin has levels of its own, which only roughly stand for the ion's multiplets.", "dipole_and_polarisability": "ωB97M-V without its VV10 term, in PySCF, with all electrons in x2c-TZVPPall and diffuse functions. The polarisability is the electronic part alone, from the dipole in small static fields."}, "checks_against_measurements": ["On 13 measured peak cross sections of main-group molecules (etchants, CO2 and halides of Si, Ga, Ge and Sn), BEB on Hartree–Fock's levels is off by a mean of 1.54 Å² (20.6%), and it misses the limits that were set beforehand (20% in values, 50% in their differences, and 85% of those with the right sign). Its mean signed error is -9.8%, and its largest is 3.71 Å². Its differences between related molecules are 38% off, and 10 of the 11 that are clearly not zero have the right sign. On those 13, BEB on G₀W₀'s levels is off by 22.7%, and misses the limits too. On 7 more (alcohols, oxides of nitrogen and C2H2), which are too few to judge, the two are off by 12.5% and 20.6%, or 16.1% and 19.5% with a rough value for SiMe4.", "The rates, and the cross sections away from the peak, aren't checked.", "On 240 measured photoelectron bands up to 20 eV, of 50 small closed-shell molecules with no metal (matched in order), G₀W₀ is off by a mean of 0.24 eV (1.6%) and at most 1.0 eV, which passes the limit of 3% that was set beforehand. On 58 measured first bands of closed shells, many with heavy atoms, G₀W₀ is off by a mean of 0.15 eV (1.3%) and at most 0.5 eV, which passes the limit of 3% that was set beforehand. Radicals' aren't checked.", "On 16 measured polarisabilities (of hydrides, halides, three metallocenes and OsO4), ωB97M-V is off by a mean of 0.31 Å³ (3.6%), which passes the limit of 6% that was set beforehand, as do its trends. It had no case like this one, so this counts as unchecked."], "vertical_ionisation_energy_eV": {"ωB97M-V": 7.25, "PBE0-D3(BJ)": 7.42, "r²SCAN-D4": 7.45, "B2GP-PLYP-D3(BJ)": 7.36, "CCSD(T)": 7.41}, "Hartree–Fock_orbitals_[binding_eV,kinetic_eV,electrons]": [[8.5, 22.2, 1, "moved to the ionisation energy"], [11.5, 33.0, 1], [11.8, 33.8, 1], [12.4, 26.9, 1], [12.7, 22.3, 3], [14.1, 29.9, 1], [14.6, 30.9, 3], [14.8, 25.8, 2], [14.8, 33.0, 1], [15.2, 32.4, 1], [15.6, 25.6, 2], [15.6, 31.1, 1], [15.9, 36.5, 3], [17.4, 26.4, 1], [17.7, 23.3, 1], [20.8, 31.4, 2], [25.2, 33.1, 2], [26.0, 30.3, 2], [36.2, 70.8, 2], [305.0, 435.9, 4], [559.2, 794.3, 2]], "BEB_cross_section_Å²": {"8 eV": 0.134, "10 eV": 0.492, "12 eV": 0.822, "15 eV": 1.92, "20 eV": 5.16, "30 eV": 9.86, "50 eV": 13.5, "70 eV": 14.2, "100 eV": 13.7, "200 eV": 10.7, "500 eV": 6.19, "1000 eV": 3.73}, "its_peak": {"eV": 71, "Å²": 14.2}, "BEB_rate_coefficient_for_Maxwellian_electrons_m³_per_s": {"kT = 2 eV": {"value": 5.9e-16, "with_the_methods'_highest_and_lowest_ionisation_energies": [5.3e-16, 5.9e-16]}, "kT = 3 eV": {"value": 3.5e-15, "with_the_methods'_highest_and_lowest_ionisation_energies": [3.3e-15, 3.5e-15]}, "kT = 5 eV": {"value": 2e-14, "with_the_methods'_highest_and_lowest_ionisation_energies": [1.9e-14, 2e-14]}, "kT = 10 eV": {"value": 1e-13, "with_the_methods'_highest_and_lowest_ionisation_energies": [9.8e-14, 1e-13]}}, "on_G₀W₀'s_levels": {"G₀W₀_levels_[binding_eV,kinetic_eV,electrons,make-up]": [[7.7, 23.5, 1, "54% Si 3p"], [10.8, 37.0, 1, "50% C 2p, 22% O 2p"], [11.0, 37.8, 1, "45% C 2p, 25% O 2p"], [11.7, 31.7, 1, "45% H 1s, 32% O 2p"], [11.9, 28.2, 1, "48% H 1s, 24% O 2p"], [12.1, 24.4, 2, "42% H 1s, 24% Si 3p"], [13.3, 31.7, 1, "40% C 2p, 20% H 1s"], [13.6, 33.1, 3, "37% C 2p, 29% H 1s"], [13.8, 34.0, 2, "37% O 2p, 22% H 1s"], [14.1, 26.4, 2, "58% C 2p, 38% H 1s"], [14.5, 33.1, 2, "34% O 2p, 28% C 2p"], [14.7, 26.3, 4, "49% C 2p, 27% H 1s"], [16.3, 25.3, 2, "28% H 1s, 25% Si 3s"], [19.0, 28.8, 2, "42% O 2p, 31% Si 3s"], [22.3, 34.0, 2, "52% C 2s, 37% H 1s"], [22.9, 30.8, 2, "49% C 2s, 34% H 1s"], [30.6, 70.9, 2, "75% O 2s"], [279.1, 435.5, 4, "99% C 1s", "DFT's"], [522.8, 793.8, 2, "100% O 1s", "DFT's"]], "BEB_cross_section_Å²": {"8 eV": 0.0368, "10 eV": 0.338, "12 eV": 0.726, "15 eV": 2.25, "20 eV": 5.98, "30 eV": 11.1, "50 eV": 15.0, "70 eV": 15.6, "100 eV": 15.0, "200 eV": 11.6, "500 eV": 6.69, "1000 eV": 4.02}, "its_peak": {"eV": 70, "Å²": 15.6}, "BEB_rate_coefficient_for_Maxwellian_electrons_m³_per_s": {"kT = 2 eV": 5.1e-16, "kT = 3 eV": 3.6e-15, "kT = 5 eV": 2.2e-14, "kT = 10 eV": 1.1e-13}, "agreement": "Its first level, at 7.74 eV, is 7% above ωB97M-V's vertical ionisation energy. Its peak is 10% above that on Hartree–Fock's levels, and its rate at kT = 3 eV is 2% above theirs."}, "in_ωB97M-V": {"dipole_moment_D": 0.95, "mean_polarisability_Å³": 13.0}, "atoms_in_ωB97X-D3(BJ)_Å": "Si 0.000 0.000 0.000; C 0.163 -0.069 1.863; H 1.226 -0.185 2.136; H -0.215 0.858 2.322; H -0.395 -0.918 2.285; C 0.975 1.438 -0.707; H 0.911 1.473 -1.806; H 0.601 2.395 -0.311; H 2.039 1.339 -0.428; Si 0.937 -2.148 -2.024; O 0.619 -1.414 -0.597; H 1.804 -3.324 -1.765; H 1.641 -1.213 -2.945; H -0.323 -2.596 -2.672", "run_times": ["ωB97X-D3(BJ) relaxations of a neutral species, with its vibrations, and its single points in four functionals and with spin–orbit coupling, and its ions at that structure, its Hartree–Fock orbitals and its dipole in small fields, in PySCF (14 atoms): 634 s on 4 vCPUs (AMD EPYC).", "ωB97X-D3(BJ) single points of a neutral and its cation, with the neutral's Hartree–Fock orbitals and G0W0 levels, in PySCF (14 atoms): 120 s on 4 vCPUs (AMD EPYC)."]}